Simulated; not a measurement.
{"material": "Sc₃In on CdTe(001)", "family": "metallic compounds on III–V and II–VI semiconductors", "design": {"semiconductor": "CdTe", "face": "(001)", "contact": "Sc3In"}, "name": "Sc₃In on CdTe(001)", "semiconductor": "CdTe", "semiconductor_face": "(001)", "contact": "Sc3In", "contact_structure": "relaxed from COD 2310365", "contact_space_group": "P6_3/mmc", "spin": "none, so any magnetic order is left out", "terminating_element": null, "segregated_element": null, "method": "Periodic cells of alternating semiconductor and contact, each with two interfaces and its own orientation of the contact, which takes the strain. The learned potential PET-MAD chose each cell's endings and arrangement. Our DFT code then relaxed all but the semiconductor's middle in r²SCAN (PAW, 480 eV). A barrier joins r²SCAN's Fermi level to the bulk's HSE06 band edges through the electrostatic potential in that middle, with spin–orbit coupling in the valence edge. It and the interface energy are means of the cell's two interfaces. The interface energy is against the bulk semiconductor and the strained contact, whose strain energy is the learned potential's, at the chemical potentials given, which are in the middle of any range that is left free, and against the pure element for any added atoms. That with no reservoir has each cell at the potentials that favour it least, of those that the two crystals allow. A relaxation has settled once its forces are under 0.12 eV/Å and the next step promises under 0.03 eV, or once they are under 0.35 eV/Å and two steps have gained under 0.03 eV.", "check_against_measurements": {"summary": "This method failed its comparison with measurements on such contacts. Against 47 published barriers of cleanly laid contacts on III–V crystals, nearly all pure metals and two on an antimony-covered face, it was 0.30 eV off (root mean square), and 0.19 eV too low on average. The difference between two contacts on one crystal was 0.22 eV off, which is worse than the 0.17 eV of predicting none, though the difference between two semiconductors under one metal did beat that. These compounds, the ordered alloys and interface energies are unchecked. So these values are this method's, and aren't known to be a real contact's.", "properties": {}}, "notes": ["every interface is clean and at 0 K; the search lets the outer 3 to 4 Å of each crystal mix, which for a reactive metal can take up most or all of the contact, as that may be only 11 Å thick", "the search is short and can miss the lowest arrangement, and the barriers have no image lowering or band bending", "the k-mesh is shifted to leave out the zone's centre, so states at a band's very edge aren't sampled; a negative barrier means that the Fermi level lies in the band, and its size is rough", "VASP supplied the band edges' small steps from the k-mesh to the true extrema, and the spin–orbit shift", "the comparison with measurements above has no II–VI crystal; in a separate one, electron barriers on ZnS, ZnTe and CdTe were nearly 0.4 eV too low"], "caution": "Some of these results are doubtful; see the notes after them.", "electron_barrier_eV": 0.23, "hole_barrier_eV": 1.01, "hse06_band_gap_eV": 1.24, "interface_energy_J_per_m2": -0.74, "interface_energy_with_no_reservoir_J_per_m2": -0.33, "values_are": "means over the cells", "cells_without_a_result": 0, "barrier_standard_error_eV": 0.26, "barrier_standard_error_is": "from the difference between a cell's two interfaces", "chemical_potentials_against_the_elements_eV": {"Cd": -0.57, "Te": -0.57, "Sc": -0.24, "In": -0.73}, "cells": [{"contact_face": "(11-20)", "contact_strains_percent": [0.2, -6.9], "area_angstrom2": 107.6, "formula": "Cd34In16Sc54Te43", "electron_barrier_eV": 0.3, "hole_barrier_eV": 0.94, "interface_energy_J_per_m2": -1.06, "rough_electron_barriers_at_the_semiconductors_upper_and_lower_faces_from_the_field_in_its_middle_eV": [-0.2, 0.8], "k_mesh": [4, 4, 1], "largest_force_eV_per_angstrom": 0.05, "relaxation_settled": true, "thickest_mixed_layer_angstrom": 5.4, "contact_atoms": 70, "contact_atoms_over_3.6_angstrom_from_the_semiconductors": 41, "structure_from_the_learned_potential": {"lattice_angstrom": [[4.639, 9.278, 0.0], [-9.278, 4.639, 0.0], [-2.296, 6.405, 40.588]], "species": ["In", "Sc", "In", "Sc", "In", "In", "Sc", "Sc", "Sc", "Sc", "Sc", "Sc", "Sc", "Sc", "Sc", "Sc", "Te", "Te", "Te", "Te", "Te", "Cd", "Te", "Cd", "Cd", "Cd", "Te", "Te", "Te", "Te", "Te", "Cd", "Cd", "Cd", "Cd", "Cd", "Te", "Te", "Te", "Te", "Te", "Cd", "Cd", "Cd", "Cd", "Cd", "Te", "Te", "Te", "Te", "Te", "Cd", "Cd", "Cd", "Cd", "Cd", "Te", "Te", "Te", "Te", "Te", "Cd", "Cd", "Cd", "Cd", "Cd", "Te", "Te", "Te", "Te", "Te", "Cd", "Cd", "Cd", "Cd", "Cd", "Te", "Te", "Te", "Te", "Te", "Sc", "Cd", "Sc", "Cd", "Cd", "Te", "Cd", "Te", "Te", "Te", "Te", "Sc", "Sc", "Sc", "Sc", "Sc", "Sc", "Cd", "Te", "Te", "Sc", "Sc", "In", "In", "In", "In", "Sc", "Sc", "Sc", "Sc", "Sc", "Sc", "Sc", "Sc", "In", "In", "Sc", "Sc", "In", "In", "Sc", "Sc", "Sc", "Sc", "Sc", "Sc", "Sc", "Sc", "Sc", "Sc", "In", "In", "Sc", "Sc", "In", "In", "Sc", "Sc", "Sc", "Sc", "Sc", "Sc", "Sc", "Sc", "Sc", "Sc"], "cartesian_positions_angstrom": [[-2.328, 4.762, -15.24], [-4.848, 12.087, -15.123], [-6.587, 4.055, -15.127], [0.52, 5.885, -15.075], [-0.15, 9.477, -15.053], [-4.121, 8.614, -15.087], [-7.632, 7.213, -14.972], [-1.423, 1.608, -14.968], [-4.978, 6.068, -13.469], [-2.437, 10.801, -13.349], [-6.321, 9.631, -13.38], [1.995, 8.374, -13.365], [-4.029, 2.814, -13.262], [-1.838, 7.327, -13.245], [-0.538, 3.805, -12.758], [-8.446, 4.945, -12.774], [-4.923, 11.714, -12.14], [0.612, 6.294, -12.082], [-7.081, 7.314, -11.942], [-1.856, 1.399, -11.917], [-3.079, 5.135, -11.63], [-6.141, 3.518, -10.987], [-2.078, 9.203, -11.067], [-8.349, 4.728, -9.529], [-4.222, 9.184, -9.079], [-0.149, 9.267, -8.776], [-4.642, 2.644, -8.328], [-4.689, 6.651, -8.253], [0.048, 2.473, -8.343], [-0.023, 6.657, -8.204], [-4.654, 11.682, -8.039], [2.177, 6.952, -6.498], [-2.176, 2.329, -6.62], [-2.375, 6.926, -6.587], [-2.217, 11.615, -6.514], [-6.99, 6.983, -6.609], [2.32, 9.278, -4.92], [-2.32, 4.639, -4.92], [-2.32, 9.278, -4.92], [-6.959, 4.639, -4.92], [-6.959, 9.278, -4.92], [-4.639, 9.278, -3.28], [0.0, 0.0, -3.28], [0.0, 4.639, -3.28], [0.0, 9.278, -3.28], [-4.639, 4.639, -3.28], [-4.639, 11.598, -1.64], [0.0, 2.32, -1.64], [0.0, 6.959, -1.64], [0.0, 11.598, -1.64], [-4.639, 6.959, -1.64], [-2.32, 6.959, 0.0], [-2.32, 11.598, 0.0], [-6.959, 6.959, 0.0], [2.32, 6.959, 0.0], [-2.32, 2.32, 0.0], [-2.32, 9.278, 1.64], [-6.959, 4.639, 1.64], [-6.959, 9.278, 1.64], [2.32, 9.278, 1.64], [-2.32, 4.639, 1.64], [0.0, 4.639, 3.28], [0.0, 9.278, 3.28], [-4.639, 4.639, 3.28], [-4.639, 9.278, 3.28], [0.0, 0.0, 3.28], [0.0, 6.959, 4.92], [0.0, 11.598, 4.92], [-4.639, 6.959, 4.92], [-4.639, 11.598, 4.92], [0.0, 2.32, 4.92], [-6.954, 6.917, 6.619], [2.324, 6.804, 6.495], [-2.305, 2.334, 6.506], [-2.298, 7.105, 6.538], [-2.352, 11.638, 6.503], [-6.541, 9.241, 8.24], [2.124, 9.214, 8.113], [-2.385, 9.397, 8.227], [-7.35, 4.534, 8.292], [-2.134, 4.704, 8.187], [-0.079, 10.27, 9.658], [0.319, 4.508, 9.519], [-0.394, 0.16, 10.06], [-4.412, 8.198, 10.297], [-6.077, 3.601, 10.795], [-8.004, 6.734, 11.225], [-3.182, 5.013, 10.804], [-2.607, 1.606, 11.564], [-1.087, 8.529, 11.499], [0.644, 5.589, 12.285], [-4.738, 11.942, 11.94], [1.522, 8.344, 13.063], [-0.666, 3.065, 13.204], [-4.333, 3.585, 13.116], [-2.033, 6.572, 13.324], [-7.686, 4.84, 13.366], [-2.215, 10.591, 13.124], [-5.034, 6.485, 12.548], [1.751, 2.732, 15.062], [-1.142, 0.462, 14.812], [0.722, 5.647, 15.116], [-4.925, 11.485, 14.835], [-3.878, 8.532, 14.73], [-2.316, 4.368, 15.243], [-0.395, 8.693, 15.25], [-6.403, 3.207, 15.36], [-1.901, 6.831, 16.804], [-3.686, 1.912, 16.182], [-5.0, 5.831, 15.864], [-2.661, 10.069, 16.882], [-0.317, 3.086, 17.006], [2.148, 7.885, 16.77], [-6.123, 9.252, 16.846], [-8.517, 4.664, 16.919], [-6.956, 6.548, 18.756], [-4.716, 11.418, 18.498], [-4.135, 7.6, 18.626], [-6.009, 3.401, 18.357], [0.502, 5.751, 18.352], [-1.934, 1.152, 18.728], [-2.945, 4.332, 18.347], [-0.173, 9.182, 18.448], [-6.393, 9.261, 20.016], [-8.642, 4.524, 20.222], [-0.237, 3.269, 20.158], [2.122, 7.775, 20.12], [-4.766, 5.348, 20.644], [-2.586, 10.123, 20.238], [-1.658, 6.754, 20.257], [-4.169, 2.236, 20.537], [-2.349, 4.215, 22.156], [-0.026, 8.861, 21.932], [0.82, 5.562, 22.141], [-1.622, 0.993, 21.994], [-4.271, 8.083, 21.966], [-6.558, 3.404, 22.13], [-7.25, 6.896, 21.99], [-5.044, 11.284, 22.109], [-1.82, 6.897, 23.463], [-4.055, 2.137, 23.769], [-4.906, 5.485, 23.798], [-2.438, 10.026, 23.422], [-0.158, 3.132, 23.949], [2.098, 7.865, 23.93], [-6.395, 9.151, 24.096], [-8.686, 4.55, 23.914]]}, "structure_relaxed_in_r2scan": {"lattice_angstrom": [[4.639, 9.278, 0.0], [-9.278, 4.639, 0.0], [-2.296, 6.404, 40.557]], "species": ["In", "Sc", "In", "Sc", "In", "In", "Sc", "Sc", "Sc", "Sc", "Sc", "Sc", "Sc", "Sc", "Sc", "Sc", "Te", "Te", "Te", "Te", "Te", "Cd", "Te", "Cd", "Cd", "Cd", "Te", "Te", "Te", "Te", "Te", "Cd", "Cd", "Cd", "Cd", "Cd", "Te", "Te", "Te", "Te", "Te", "Cd", "Cd", "Cd", "Cd", "Cd", "Te", "Te", "Te", "Te", "Te", "Cd", "Cd", "Cd", "Cd", "Cd", "Te", "Te", "Te", "Te", "Te", "Cd", "Cd", "Cd", "Cd", "Cd", "Te", "Te", "Te", "Te", "Te", "Cd", "Cd", "Cd", "Cd", "Cd", "Te", "Te", "Te", "Te", "Te", "Sc", "Cd", "Sc", "Cd", "Cd", "Te", "Cd", "Te", "Te", "Te", "Te", "Sc", "Sc", "Sc", "Sc", "Sc", "Sc", "Cd", "Te", "Te", "Sc", "Sc", "In", "In", "In", "In", "Sc", "Sc", "Sc", "Sc", "Sc", "Sc", "Sc", "Sc", "In", "In", "Sc", "Sc", "In", "In", "Sc", "Sc", "Sc", "Sc", "Sc", "Sc", "Sc", "Sc", "Sc", "Sc", "In", "In", "Sc", "Sc", "In", "In", "Sc", "Sc", "Sc", "Sc", "Sc", "Sc", "Sc", "Sc", "Sc", "Sc"], "cartesian_positions_angstrom": [[-2.354, 4.784, -15.197], [-4.83, 12.094, -15.121], [-6.597, 4.029, -15.129], [0.506, 5.931, -15.102], [-0.152, 9.447, -15.066], [-4.149, 8.615, -15.107], [-7.621, 7.216, -14.998], [-1.395, 1.585, -14.998], [-4.97, 6.054, -13.48], [-2.444, 10.738, -13.377], [-6.333, 9.649, -13.407], [2.015, 8.378, -13.379], [-4.017, 2.814, -13.244], [-1.849, 7.334, -13.232], [-0.489, 3.781, -12.824], [-8.466, 4.985, -12.785], [-4.905, 11.714, -12.156], [0.617, 6.303, -12.098], [-7.053, 7.326, -11.958], [-1.851, 1.404, -11.915], [-3.047, 5.126, -11.638], [-6.21, 3.537, -11.053], [-2.08, 9.21, -11.045], [-8.327, 4.761, -9.578], [-4.244, 9.192, -9.084], [-0.146, 9.27, -8.789], [-4.644, 2.646, -8.325], [-4.687, 6.663, -8.231], [0.031, 2.485, -8.322], [-0.017, 6.655, -8.207], [-4.674, 11.693, -8.052], [2.182, 6.95, -6.507], [-2.193, 2.324, -6.63], [-2.366, 6.93, -6.596], [-2.238, 11.615, -6.543], [-7.008, 6.986, -6.618], [2.32, 9.278, -4.92], [-2.32, 4.639, -4.92], [-2.32, 9.278, -4.92], [-6.959, 4.639, -4.92], [-6.959, 9.278, -4.92], [-4.639, 9.278, -3.28], [0.0, 0.0, -3.28], [0.0, 4.639, -3.28], [0.0, 9.278, -3.28], [-4.639, 4.639, -3.28], [-4.639, 11.598, -1.64], [0.0, 2.32, -1.64], [0.0, 6.959, -1.64], [0.0, 11.598, -1.64], [-4.639, 6.959, -1.64], [-2.32, 6.959, 0.0], [-2.32, 11.598, 0.0], [-6.959, 6.959, 0.0], [2.32, 6.959, 0.0], [-2.32, 2.32, 0.0], [-2.32, 9.278, 1.64], [-6.959, 4.639, 1.64], [-6.959, 9.278, 1.64], [2.32, 9.278, 1.64], [-2.32, 4.639, 1.64], [0.0, 4.639, 3.28], [0.0, 9.278, 3.28], [-4.639, 4.639, 3.28], [-4.639, 9.278, 3.28], [0.0, 0.0, 3.28], [0.0, 6.959, 4.92], [0.0, 11.598, 4.92], [-4.639, 6.959, 4.92], [-4.639, 11.598, 4.92], [0.0, 2.32, 4.92], [-6.959, 6.941, 6.632], [2.318, 6.813, 6.504], [-2.304, 2.321, 6.52], [-2.293, 7.099, 6.551], [-2.353, 11.646, 6.519], [-6.535, 9.26, 8.242], [2.141, 9.218, 8.126], [-2.38, 9.401, 8.213], [-7.323, 4.551, 8.287], [-2.135, 4.691, 8.189], [-0.076, 10.301, 9.684], [0.316, 4.524, 9.514], [-0.371, 0.148, 10.075], [-4.39, 8.184, 10.316], [-6.06, 3.641, 10.823], [-8.003, 6.74, 11.234], [-3.271, 4.961, 10.787], [-2.578, 1.628, 11.56], [-1.065, 8.555, 11.538], [0.632, 5.578, 12.27], [-4.796, 11.928, 11.962], [1.539, 8.338, 13.071], [-0.672, 3.055, 13.221], [-4.326, 3.551, 13.126], [-2.058, 6.57, 13.338], [-7.657, 4.818, 13.361], [-2.246, 10.62, 13.142], [-5.044, 6.5, 12.592], [1.773, 2.746, 15.041], [-1.152, 0.473, 14.854], [0.692, 5.651, 15.091], [-4.921, 11.464, 14.846], [-3.905, 8.518, 14.79], [-2.326, 4.389, 15.269], [-0.411, 8.72, 15.235], [-6.383, 3.196, 15.383], [-1.852, 6.831, 16.843], [-3.651, 1.896, 16.178], [-4.999, 5.819, 15.831], [-2.677, 10.096, 16.885], [-0.309, 3.09, 16.983], [2.148, 7.858, 16.78], [-6.17, 9.248, 16.883], [-8.51, 4.623, 16.93], [-6.962, 6.555, 18.715], [-4.728, 11.4, 18.53], [-4.143, 7.632, 18.617], [-6.038, 3.421, 18.384], [0.515, 5.74, 18.371], [-1.92, 1.118, 18.714], [-2.911, 4.297, 18.363], [-0.163, 9.17, 18.441], [-6.393, 9.251, 20.046], [-8.659, 4.535, 20.235], [-0.21, 3.24, 20.181], [2.14, 7.761, 20.114], [-4.756, 5.363, 20.582], [-2.58, 10.104, 20.259], [-1.672, 6.78, 20.263], [-4.194, 2.234, 20.472], [-2.359, 4.219, 22.119], [-0.034, 8.881, 21.928], [0.807, 5.567, 22.105], [-1.716, 1.014, 21.964], [-4.259, 8.063, 21.974], [-6.562, 3.414, 22.11], [-7.197, 6.861, 21.984], [-5.018, 11.253, 22.11], [-1.778, 6.892, 23.469], [-4.088, 2.174, 23.709], [-4.872, 5.478, 23.761], [-2.471, 10.034, 23.46], [-0.149, 3.147, 23.908], [2.101, 7.811, 23.895], [-6.407, 9.164, 24.063], [-8.738, 4.534, 23.893]]}}, {"contact_face": "(0001)", "contact_strains_percent": [1.9, -1.9], "area_angstrom2": 107.6, "formula": "Cd34In18Sc56Te41", "electron_barrier_eV": 0.16, "hole_barrier_eV": 1.09, "interface_energy_J_per_m2": -0.42, "rough_electron_barriers_at_the_semiconductors_upper_and_lower_faces_from_the_field_in_its_middle_eV": [-0.02, 0.33], "k_mesh": [4, 2, 1], "largest_force_eV_per_angstrom": 0.119, "relaxation_settled": true, "thickest_mixed_layer_angstrom": 3.0, "contact_atoms": 74, "contact_atoms_over_3.6_angstrom_from_the_semiconductors": 48, "structure_from_the_learned_potential": {"lattice_angstrom": [[4.639, 4.639, 0.0], [-13.917, 9.278, 0.0], [4.506, 0.629, 40.029]], "species": ["Sc", "In", "Sc", "Sc", "Sc", "Sc", "Sc", "Sc", "Sc", "Sc", "In", "In", "In", "In", "In", "Sc", "Sc", "Sc", "Sc", "Sc", "Sc", "Sc", "Sc", "Sc", "Te", "Te", "Te", "Te", "Cd", "Cd", "Te", "Sc", "Cd", "Cd", "Te", "Te", "Te", "Te", "Te", "Cd", "Cd", "Cd", "Cd", "Cd", "Te", "Te", "Te", "Te", "Te", "Cd", "Cd", "Cd", "Cd", "Cd", "Te", "Te", "Te", "Te", "Te", "Cd", "Cd", "Cd", "Cd", "Cd", "Te", "Te", "Te", "Te", "Te", "Cd", "Cd", "Cd", "Cd", "Cd", "Te", "Te", "Te", "Te", "Te", "Cd", "Cd", "Cd", "Cd", "Cd", "Te", "Te", "Te", "Te", "Te", "Cd", "Cd", "Te", "Cd", "Cd", "Te", "Sc", "Te", "Sc", "Cd", "Te", "Te", "Sc", "Sc", "Sc", "Sc", "Sc", "Sc", "Sc", "Sc", "In", "In", "In", "Te", "Sc", "Sc", "In", "Sc", "Sc", "In", "Sc", "Sc", "Sc", "In", "Sc", "Sc", "In", "In", "In", "Sc", "Sc", "Sc", "Sc", "Sc", "Sc", "Sc", "Sc", "Sc", "In", "In", "In", "Sc", "Sc", "Sc", "Sc", "Sc", "Sc", "Sc", "Sc", "Sc"], "cartesian_positions_angstrom": [[-11.304, 8.392, -16.137], [-8.978, 10.738, -16.118], [-8.205, 7.656, -16.075], [-5.859, 9.978, -16.073], [-4.312, 3.825, -15.972], [1.072, 5.416, -15.984], [1.744, 2.222, -16.024], [4.148, 4.573, -16.01], [-5.138, 6.932, -15.968], [-2.062, 6.105, -15.934], [-2.77, 9.211, -15.946], [-1.257, 2.996, -15.931], [-9.948, 7.104, -13.752], [2.36, 3.812, -13.728], [-3.881, 5.636, -13.555], [-10.696, 10.117, -13.571], [-7.673, 9.494, -13.537], [-8.374, 12.455, -13.511], [-0.652, 4.791, -13.391], [-1.388, 7.902, -13.394], [-6.896, 6.409, -13.255], [-4.566, 8.724, -13.242], [-3.013, 2.562, -13.168], [-0.042, 1.53, -13.139], [-12.134, 9.441, -11.262], [2.461, 5.084, -11.227], [-6.644, 8.426, -11.168], [-2.623, 9.12, -11.103], [-9.053, 10.68, -11.04], [-0.241, 6.474, -10.888], [-1.777, 4.06, -10.87], [-4.493, 4.795, -10.351], [-4.788, 9.3, -9.042], [-0.11, 0.136, -8.99], [-9.267, 11.418, -8.239], [0.021, 7.389, -8.236], [-4.627, 6.703, -8.139], [-9.319, 7.258, -8.297], [0.047, 2.693, -8.114], [-6.88, 11.594, -6.569], [-2.258, 6.949, -6.553], [-7.107, 6.94, -6.564], [2.306, 2.286, -6.529], [-2.25, 2.321, -6.555], [-11.598, 9.278, -4.92], [-2.32, 9.278, -4.92], [-6.959, 9.278, -4.92], [2.32, 4.639, -4.92], [-2.32, 4.639, -4.92], [-4.639, 9.278, -3.28], [0.0, 4.639, -3.28], [-4.639, 4.639, -3.28], [-9.278, 9.278, -3.28], [0.0, 0.0, -3.28], [-9.278, 6.959, -1.64], [0.0, 6.959, -1.64], [-4.639, 6.959, -1.64], [-9.278, 11.598, -1.64], [0.0, 2.32, -1.64], [-2.32, 6.959, 0.0], [2.32, 2.32, 0.0], [-2.32, 2.32, 0.0], [-6.959, 6.959, 0.0], [-6.959, 11.598, 0.0], [-2.32, 9.278, 1.64], [2.32, 4.639, 1.64], [-2.32, 4.639, 1.64], [-6.959, 9.278, 1.64], [-11.598, 9.278, 1.64], [0.0, 4.639, 3.28], [-9.278, 9.278, 3.28], [0.0, 0.0, 3.28], [-4.639, 4.639, 3.28], [-4.639, 9.278, 3.28], [0.0, 6.959, 4.92], [-9.278, 11.598, 4.92], [0.0, 2.32, 4.92], [-4.639, 6.959, 4.92], [-9.278, 6.959, 4.92], [2.318, 2.359, 6.466], [-6.91, 6.711, 6.558], [-6.962, 11.635, 6.522], [-2.325, 2.488, 6.545], [-2.343, 6.891, 6.617], [-6.649, 9.217, 8.055], [2.644, 4.64, 8.134], [-11.964, 9.374, 8.152], [-2.617, 4.639, 8.333], [-2.371, 9.206, 8.374], [-9.292, 9.327, 8.691], [0.008, 4.532, 8.9], [-9.21, 11.281, 10.929], [-1.641, 7.909, 11.029], [-7.69, 5.682, 11.008], [-4.846, 7.102, 11.004], [-6.63, 9.432, 10.951], [-10.013, 7.424, 11.024], [3.13, 4.538, 11.038], [-12.106, 9.628, 11.115], [0.696, 6.227, 11.273], [-0.313, 2.553, 11.353], [-7.602, 12.159, 13.368], [-3.702, 8.282, 13.437], [-9.928, 9.802, 13.408], [-5.969, 5.945, 13.484], [0.131, 4.534, 13.587], [-2.315, 2.213, 13.611], [-9.031, 6.641, 13.599], [0.855, 1.323, 13.747], [-6.877, 9.086, 13.814], [-0.737, 7.621, 13.916], [3.149, 3.747, 13.908], [-2.838, 5.174, 13.966], [-9.381, 11.627, 16.148], [-7.739, 5.356, 16.176], [-11.699, 9.298, 16.191], [-6.218, 10.876, 16.194], [-8.626, 8.461, 16.197], [-5.434, 7.7, 16.23], [-1.575, 3.843, 16.337], [1.464, 3.134, 16.313], [-4.628, 4.639, 16.332], [0.712, 6.178, 16.358], [-0.901, 0.793, 16.335], [-2.412, 6.906, 16.366], [-9.115, 6.731, 18.818], [-2.915, 5.177, 18.892], [3.258, 3.632, 18.86], [-9.928, 9.827, 18.777], [-3.732, 8.294, 18.834], [-2.18, 2.105, 18.922], [-7.584, 12.172, 18.781], [-6.024, 5.987, 18.816], [0.155, 4.442, 18.912], [0.919, 1.326, 18.873], [-6.809, 9.059, 18.779], [-0.618, 7.519, 18.871], [-11.697, 9.297, 21.424], [-5.493, 7.758, 21.365], [0.693, 6.215, 21.478], [-7.802, 5.436, 21.393], [-1.617, 3.873, 21.51], [-9.377, 11.599, 21.408], [-8.604, 8.515, 21.374], [-2.384, 6.957, 21.437], [-0.853, 0.765, 21.49], [-6.261, 10.856, 21.385], [-4.686, 4.658, 21.43], [1.487, 3.109, 21.46]]}, "structure_relaxed_in_r2scan": {"lattice_angstrom": [[4.639, 4.639, 0.0], [-13.917, 9.278, 0.0], [4.479, 0.663, 40.049]], "species": ["Sc", "In", "Sc", "Sc", "Sc", "Sc", "Sc", "Sc", "Sc", "Sc", "In", "In", "In", "In", "In", "Sc", "Sc", "Sc", "Sc", "Sc", "Sc", "Sc", "Sc", "Sc", "Te", "Te", "Te", "Te", "Cd", "Cd", "Te", "Sc", "Cd", "Cd", "Te", "Te", "Te", "Te", "Te", "Cd", "Cd", "Cd", "Cd", "Cd", "Te", "Te", "Te", "Te", "Te", "Cd", "Cd", "Cd", "Cd", "Cd", "Te", "Te", "Te", "Te", "Te", "Cd", "Cd", "Cd", "Cd", "Cd", "Te", "Te", "Te", "Te", "Te", "Cd", "Cd", "Cd", "Cd", "Cd", "Te", "Te", "Te", "Te", "Te", "Cd", "Cd", "Cd", "Cd", "Cd", "Te", "Te", "Te", "Te", "Te", "Cd", "Cd", "Te", "Cd", "Cd", "Te", "Sc", "Te", "Sc", "Cd", "Te", "Te", "Sc", "Sc", "Sc", "Sc", "Sc", "Sc", "Sc", "Sc", "In", "In", "In", "Te", "Sc", "Sc", "In", "Sc", "Sc", "In", "Sc", "Sc", "Sc", "In", "Sc", "Sc", "In", "In", "In", "Sc", "Sc", "Sc", "Sc", "Sc", "Sc", "Sc", "Sc", "Sc", "In", "In", "In", "Sc", "Sc", "Sc", "Sc", "Sc", "Sc", "Sc", "Sc", "Sc"], "cartesian_positions_angstrom": [[-11.282, 8.369, -16.116], [-8.969, 10.729, -16.108], [-8.2, 7.636, -16.067], [-5.838, 9.962, -16.073], [-4.283, 3.785, -15.951], [1.101, 5.354, -16.039], [1.768, 2.214, -16.031], [4.163, 4.536, -16.035], [-5.111, 6.901, -15.949], [-2.045, 6.069, -15.927], [-2.764, 9.187, -15.935], [-1.247, 2.96, -15.954], [-9.94, 7.081, -13.735], [2.39, 3.822, -13.727], [-3.86, 5.586, -13.529], [-10.692, 10.131, -13.573], [-7.65, 9.482, -13.568], [-8.407, 12.452, -13.516], [-0.602, 4.746, -13.418], [-1.415, 7.857, -13.399], [-6.891, 6.378, -13.294], [-4.572, 8.702, -13.259], [-2.971, 2.539, -13.21], [-0.002, 1.522, -13.211], [-12.1, 9.402, -11.249], [2.48, 5.098, -11.223], [-6.652, 8.388, -11.169], [-2.652, 9.107, -11.11], [-9.045, 10.671, -11.017], [-0.174, 6.52, -10.9], [-1.919, 4.226, -10.927], [-4.58, 4.882, -10.332], [-4.811, 9.316, -9.086], [-0.093, 0.142, -9.022], [-9.286, 11.423, -8.216], [0.014, 7.395, -8.221], [-4.65, 6.75, -8.075], [-9.336, 7.271, -8.299], [0.038, 2.71, -8.149], [-6.895, 11.595, -6.581], [-2.25, 6.946, -6.561], [-7.139, 6.938, -6.567], [2.261, 2.29, -6.543], [-2.243, 2.322, -6.586], [-11.598, 9.278, -4.92], [-2.32, 9.278, -4.92], [-6.959, 9.278, -4.92], [2.32, 4.639, -4.92], [-2.32, 4.639, -4.92], [-4.639, 9.278, -3.28], [0.0, 4.639, -3.28], [-4.639, 4.639, -3.28], [-9.278, 9.278, -3.28], [0.0, 0.0, -3.28], [-9.278, 6.959, -1.64], [0.0, 6.959, -1.64], [-4.639, 6.959, -1.64], [-9.278, 11.598, -1.64], [0.0, 2.32, -1.64], [-2.32, 6.959, 0.0], [2.32, 2.32, 0.0], [-2.32, 2.32, 0.0], [-6.959, 6.959, 0.0], [-6.959, 11.598, 0.0], [-2.32, 9.278, 1.64], [2.32, 4.639, 1.64], [-2.32, 4.639, 1.64], [-6.959, 9.278, 1.64], [-11.598, 9.278, 1.64], [0.0, 4.639, 3.28], [-9.278, 9.278, 3.28], [0.0, 0.0, 3.28], [-4.639, 4.639, 3.28], [-4.639, 9.278, 3.28], [0.0, 6.959, 4.92], [-9.278, 11.598, 4.92], [0.0, 2.32, 4.92], [-4.639, 6.959, 4.92], [-9.278, 6.959, 4.92], [2.318, 2.337, 6.476], [-6.911, 6.709, 6.577], [-6.96, 11.597, 6.539], [-2.33, 2.457, 6.571], [-2.349, 6.89, 6.634], [-6.666, 9.199, 8.077], [2.658, 4.602, 8.111], [-11.995, 9.342, 8.115], [-2.616, 4.63, 8.315], [-2.34, 9.192, 8.35], [-9.323, 9.34, 8.676], [0.016, 4.524, 8.908], [-9.256, 11.255, 10.951], [-1.534, 7.932, 11.094], [-7.713, 5.61, 11.024], [-4.862, 7.106, 11.005], [-6.666, 9.413, 11.016], [-10.063, 7.389, 10.995], [3.221, 4.571, 11.07], [-12.071, 9.647, 11.133], [0.784, 6.198, 11.218], [-0.297, 2.603, 11.373], [-7.613, 12.186, 13.37], [-3.664, 8.259, 13.434], [-9.877, 9.801, 13.456], [-5.965, 5.948, 13.492], [0.118, 4.603, 13.61], [-2.329, 2.218, 13.66], [-9.05, 6.671, 13.556], [0.822, 1.348, 13.746], [-6.826, 9.069, 13.873], [-0.709, 7.622, 13.983], [3.166, 3.77, 13.916], [-2.872, 5.176, 13.983], [-9.37, 11.639, 16.147], [-7.759, 5.376, 16.109], [-11.696, 9.306, 16.189], [-6.195, 10.893, 16.176], [-8.626, 8.446, 16.194], [-5.435, 7.702, 16.295], [-1.586, 3.85, 16.366], [1.459, 3.145, 16.29], [-4.648, 4.678, 16.398], [0.722, 6.182, 16.406], [-0.896, 0.804, 16.345], [-2.429, 6.922, 16.398], [-9.126, 6.738, 18.817], [-2.926, 5.192, 18.927], [3.246, 3.645, 18.862], [-9.944, 9.832, 18.768], [-3.738, 8.304, 18.855], [-2.189, 2.114, 18.956], [-7.584, 12.184, 18.767], [-6.049, 6.0, 18.848], [0.156, 4.451, 18.936], [0.916, 1.346, 18.891], [-6.799, 9.061, 18.798], [-0.608, 7.511, 18.892], [-11.692, 9.292, 21.419], [-5.484, 7.753, 21.387], [0.687, 6.214, 21.505], [-7.825, 5.452, 21.427], [-1.622, 3.881, 21.538], [-9.388, 11.61, 21.403], [-8.595, 8.518, 21.373], [-2.4, 6.953, 21.46], [-0.865, 0.759, 21.49], [-6.264, 10.861, 21.392], [-4.688, 4.664, 21.441], [1.493, 3.118, 21.462]]}}], "notes_on_the_results": {"notes": ["in cells 1 and 2 the two interfaces together are rich in the semiconductor's anions, as the search could choose among a face's endings and add atoms; a real contact with fewer to draw on could have another barrier", "at electron barriers under 0.12 eV the Fermi level is inside r²SCAN's own conduction band, whose electrons may hold the barrier up", "in all of its cells the two crystals have mixed, so the interface isn't abrupt: the barrier there is that of the mixed layer found, and not of the contact's own crystal and face, and the interface energy includes the heat of that reaction, as far as this thin cell and short search let it go", "the search could add or remove atoms at the chemical potentials given, as if from a reservoir, and the interface energy includes what that gained; had the two crystals been their only source, with pure elements left over, the same cells would give −0.33 J/m², or less if those elements reacted in turn", "the calculated gap is 0.2 to 0.4 eV narrower than the measured one"]}, "run_times": ["structure search with the learned potential PET-MAD, 2 runs (147 to 149 atoms): 619 to 664 s each on 16 vCPUs (Intel Xeon).", "r²SCAN relaxation in our DFT code, 2 runs (147 to 149 atoms): 346 to 357 s each on 16 vCPUs (Intel Xeon).", "r²SCAN single point in our DFT code (147 atoms): 685 s on 60 vCPUs (AMD EPYC).", "r²SCAN single point in our DFT code (149 atoms): 183 s on 60 vCPUs (Intel Xeon)."]}